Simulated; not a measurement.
{"formula": "AgCu2AsS4", "space_group": "I-42m", "property": "point defect", "of": {"defect": "As on Cu's site"}, "method": {"name": "HSE06 supercell at one k-point, with the atoms held where r²SCAN left them after a search in PBEsol, and corrected for its size", "program": "VASP 6.6.1, with our DFT code for the band gap and the permittivities, our DFT code for the step to the valence-band top, and pydefect 0.10.1 for the correction", "known_error": "This sort of defect wasn't checked systematically, but donors' levels deeper than 0.1 eV were 0.3 eV from measured ones on average, and anion vacancies' 0.5 eV. Any check of this hybrid's levels against measurement, here or in the notes, used r²SCAN's step from the supercell's highest filled level to the valence-band top. None was repeated with the hybrid's own step, which is used here. That step is calculated in our DFT code, and is taken to be the same in VASP."}, "notes": ["Charges from +4 to −2 were calculated, in a supercell of 48 atoms whose images lie 10.1 Å apart. There, at one mean-value k-point, away from Γ, VASP relaxed 23 defect structures with PBEsol, and then, with r²SCAN, the best at each charge that the defect held. A relaxation stops, often at its first step in the second functional, once it is predicted to gain under 4 meV more in the first or 8 meV in the second, and that gain is counted. One that runs out of steps may have up to 50 meV left. The size correction (after Kumagai and Oba) uses a static permittivity of 12.1 to 13.4 by axis, from our DFT code's perturbation theory with r²SCAN. That functional gives this crystal a direct gap of only 0.41 eV, so the permittivity is a rough one, from a coarse k-mesh that avoids the points of high symmetry.", "Only the nearest neighbours are listed, so longer bonds may be left out.", "The remaining notes are on the crystal's structure and ground state.", "r²SCAN puts Cu's and Ag's filled d levels too high, so such a compound's gap is typically 0.6 to 1.1 eV too narrow, and can close."], "caution": "Some of these results are doubtful; see the notes after them.", "values": {"host_band_gap_eV": 1.2, "stable_charges": null, "transition_levels": [{"charges": "+2/+1", "above_valence_band_eV": null, "below_conduction_band_eV": null}, {"charges": "+1/0", "above_valence_band_eV": null, "below_conduction_band_eV": null}, {"charges": "0/-2", "above_valence_band_eV": 0.8, "below_conduction_band_eV": 0.39}]}, "structure": {"cell": {"a": 5.53, "c": 10.172}, "sites": [["Ag", "2a", 0, 0, 0], ["Cu", "4d", 0, 0.5, 0.25], ["As", "2b", 0, 0, 0.5], ["S", "8i", 0.2265, 0.2265, 0.3661]], "relaxed_in": "r²SCAN", "starting_structure": "a calculated one from the Alexandria database"}, "ground_state": {"method": "r²SCAN", "program": "our DFT code", "energy_above_hull_meV_per_atom": 21, "magnetic_order": "none"}, "notes_on_the_results": {"notes": ["VASP then ran HSE06 on five of the defect's structures and on the perfect cell, with the atoms held. Those are the states that were stable in r²SCAN or might become so, and the hybrid hasn't tested any other charge. The valence-band top is the perfect cell's highest level, moved by HSE06's own step from its k-point to the true top, and the gap of 1.2 eV is HSE06's by our DFT code. The step from the perfect cell's highest filled level to the valence-band top is 0.33 eV, by two HSE06 runs in our DFT code on r²SCAN's structures: the perfect supercell at its one k-point, and the crystal's own cell on a k-mesh. Having only one k-point shifts that level, usually downwards through the exact exchange, and counting the step from it cancels that error.", "A carrier is widely spread in the hybrid. In so small a cell its exchange with itself and the size correction then make its level too deep, so that isn't settled.", "As the Fermi level rises through the gap, the defect's charge seems to go from +2 to +1, then 0, then −2. (+2/+1) isn't settled, and came out 0.13 eV above the valence-band top and 1.07 eV below the conduction-band bottom. (+1/0) isn't settled, and came out 0.15 eV above the valence-band top and 1.05 eV below the conduction-band bottom. (0/−2) lies 0.80 eV above the valence-band top and 0.39 eV below the conduction-band bottom. It takes more than one electron at once (negative U), and there the charge −1 lies 0.21 eV higher.", "At a charge of +2, it has 4 S at 2.40 to 2.72 Å, where Cu had 4 S at 2.29 Å. At a charge of +1, with one unpaired electron and 63% of the atoms' spin on one As, three S and two Cu, it has 4 S at 2.18 to 2.58 Å, where Cu had 4 S at 2.29 Å, and lies 0.6 Å off the site. At a charge of 0, it has 2 S at 2.13 to 2.42 Å, where Cu had 4 S at 2.29 Å (of which 2 S are now 2.64 Å away), and lies 0.7 Å off the site, and 2 S atoms have moved 0.7 to 0.8 Å off their sites. At a charge of −2, it has 2 S at 2.17 to 2.23 Å and 1 As at 2.52 Å, where Cu had 4 S at 2.29 Å (of which 2 S are now 3.06 to 3.18 Å away), and lies 1.4 Å off the site, and 2 S atoms have moved 0.9 to 1.1 Å off their sites.", "At a charge of −2, HSE06 leaves a force of 0.9 eV/Å, net of any in the perfect cell, on an atom, so that state might gain up to some tenths of an eV by relaxing. At a charge of +1 a carrier has a wide orbital, which in so small a cell gains up to 0.14 eV too much by exchange with itself, so it may be bound that much less.", "That near the valence-band top, and at so high a charge, (+2/+1) may not lie in the gap at all, given the error of the correction for the cell's size. Not every starting structure settled in the search for a distortion that traps an electron at a charge of +2, so a lower state at a charge of +1 may have been missed."]}, "run_times": {"this_property": ["Our DFT code, r²SCAN single point (8 atoms, 75 k-points): 4 s on 4 vCPUs (AMD EPYC 9R45).", "Our DFT code, HSE06 single point with band energies (8 atoms, 5×5×5 k-mesh, bands at 1 k-point): 59 s on 16 vCPUs (AMD EPYC).", "Our DFT code, r²SCAN single point with band energies (8 atoms, 147 k-points, bands at 4 k-points): 10 s on 4 vCPUs (AMD EPYC).", "Our DFT code, r²SCAN DFPT permittivity and Born charges with their ground state (8 atoms, 75 k-points): 13 min on 4 vCPUs (Intel Xeon Platinum 8488C).", "Our DFT code, r²SCAN DFPT Γ-point phonons with their ground state (8 atoms, 75 k-points): 22 min on 4 vCPUs (Intel Xeon 6975P-C).", "pydefect, finite-size charge corrections, 27 runs: 1 to 3 s each on 4 vCPUs, summing to 52 s.", "Our DFT code, HSE06 single point of the perfect supercell for the step to the valence-band top (48 atoms, 1 k-point): 21 s on 16 vCPUs (Intel Xeon).", "Our DFT code, HSE06 single point with band edges for the step to the valence-band top (8 atoms, 125 k-points): 21 s on 16 vCPUs (Intel Xeon).", "Its runs, timed or not, include those on the perfect crystal, and the semilocal search for the defect's structures."]}}